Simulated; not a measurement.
{"formula": "ScZr2Cu3Al3", "space_group": "Amm2", "property": "surface energy and work function", "of": {"face": "(0 1 1)", "terminations": ["Zr, with Cu at 0.47 Å beneath it as cut", "Sc, with Cu at 0.48 Å beneath it as cut"]}, "method": {"name": "r²SCAN on a slab", "program": "dft", "known_error": "In our r²SCAN tests, work functions were 0.2 eV too low on average and up to 0.7 (37 faces of 16 crystals), and five elements' mean surface energies within 21% of measurement; compounds' are untested."}, "notes": ["The surface stress is rough: in our test on one face of a metal, it went from 0.8 to 1.9 N/m with the mesh and the thickness.", "The cut breaks 11.6 Sc–Zr (3.41 to 3.44 Å), 7.7 Cu–Al (2.54 to 2.55 Å), 7.7 Sc–Al (3.00 Å), 7.7 Sc–Cu (2.78 Å), 7.7 Zr–Al (2.96 Å), 7.7 Zr–Cu (2.81 Å) and 3.9 Zr–Zr (3.45 Å) bonds per nm², for the two new faces together.", "The slab's two sides differ, so its energy and stress are their means, and any pair of numbers is in the order of the terminations.", "The slab is bare and stoichiometric. A learned potential (PET-OMat) chose its cut and starting positions, from which r²SCAN relaxed it, with its middle held. A reconstruction may have been missed, and no other thickness was tried."], "values": {"mean_surface_energy_J_per_m2": 2.01, "work_function_eV": [3.52, 3.36], "mean_tensile_surface_stress_averaged_over_directions_N_per_m": 1.3, "outer_atoms_move_out_from_slab_middle_A": [{"Zr": -0.21}, {"Sc": -0.17}]}, "structure": {"cell": {"a": 3.947, "b": 11.349, "c": 6.632}, "sites": [["Sc", "2a", 0, 0, 0], ["Zr", "4d", 0, 0.2088, 0.375], ["Cu", "2a", 0, 0, 0.5872], ["Cu", "4e", 0.5, 0.1658, 0.0819], ["Al", "2b", 0.5, 0, 0.34], ["Al", "4e", 0.5, 0.1241, 0.7039]], "relaxed_in": "r²SCAN", "starting_structure": "a calculated one from the Open Quantum Materials Database", "slab": {"atoms": 27, "thickness_A": 17.2, "surface_cell": {"a": 3.95, "b": 6.57, "gamma": 90.0}}}, "ground_state": {"method": "r²SCAN", "program": "dft", "energy_above_hull_meV_per_atom": 0, "magnetic_order": "none"}, "notes_on_the_results": {"notes": ["Another cut of this face gives 2.0 J/m², as the mean of its two sides."]}, "run_times": {"this_property": ["The learned potential PET-OMat, first guess at the structure, which DFT may not use (9 atoms): 10 s on 4 vCPUs (AMD EPYC).", "The learned potential PET-OMat, screening and relaxations of candidate slabs, 3 runs (at most 112 atoms): from 47 s (1 face) to 4.7 min (12 faces) on 16 vCPUs, summing to 6.4 min.", "r²SCAN relaxation in a fixed cell, 5 runs (cell with vacuum): from 47 s (27 atoms, 60 k-points, 5 steps) to 2.5 min (54 atoms, 30 k-points, 5 steps) on 16 vCPUs, summing to 6.9 min.", "r²SCAN single point, 9 runs: from 33 s (9 atoms, 1,512 k-points) to 3.8 min (54 atoms, 70 k-points, cell with vacuum) on 16 vCPUs, summing to 11 min.", "Together these used 6.5 vCPU-hours.", "These runs were for 5 cuts of its faces together."]}}